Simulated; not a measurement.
{"material": "amorphous Sc₀.₆Ti₀.₄O₁.₇ on SiGe", "family": "amorphous insulators on silicon, germanium and other cubic channels", "design": {"channel": "SiGe", "host": "Sc", "guest": "Ti", "share": 0.4, "nitrogen": 0}, "what": "one cell of amorphous Sc₀.₆Ti₀.₄O₁.₇", "formula": "Sc24Ti16O68", "method": "Quenched from the melt with the learned potential PET-MAD, which also gave the vibrations, and relaxed with its cell in r²SCAN (our DFT code). The gap with vibrations is from one snapshot, so its difference from the gap at rest is noisy. A gap is at Γ. It passes over one filled level for every 20 anions, and up to as many empty ones that are spread over fewer than ten atoms. The optical permittivity is from r²SCAN in VASP.", "check_against_measurements": {"summary": "This method failed its check, against internal photoemission from one group on 12 channels and photoemission from seven groups on silicon. Between channels, a change in the insulator's conduction edge over the channel's valence edge was 0.68 eV off (root mean square), where 0.5 was allowed and predicting no change gives 0.70. A change of insulator was 0.69 eV off for electrons, against 0.64, and 0.87 for holes, against 0.92. Without silica, both were about twice as far off as predicting no change. Against internal photoemission, the conduction edges of insulators other than silica lay 0.5 eV too low on silicon, on average, and 0.5 eV too high on germanium. Barriers for holes were 0.7 eV too high on average, and Al₂O₃'s and HfO₂'s on silicon 0.9 to 2.3 eV too high. Nine of the alloy channels weren't compared, SiGe among them. The channel's gap, which the barrier for electrons subtracts, is unchecked, as are the density, the permittivity and the bonds.", "properties": {}}, "caveats": ["By our own rule, a cell is partly crystallised if its cations' strongest Bragg peak is over half a perfect crystal's. Glassy ones have 0.15 to 0.4 of it, and some lie between.", "The hybrid's gaps of these glasses can miss those of real films by about 2 eV either way. Silica's is 9.9 eV against a measured 8.9 (Afanas'ev and Stesmans, 2000)."], "quench_ps": 13.8, "partly_crystallised": false, "density_g_cm3": 3.612, "optical_permittivity_zz": 4.526, "gap_ev": {"r2scan": 3.754, "hse06": 4.995, "dielectric_dependent_pbe0": 5.476, "dielectric_dependent_pbe0_with_vibrations": 5.206}, "cations": {"Sc": {"anions_around": 5.958, "median_bond_angstrom": 2.109}, "Ti": {"anions_around": 5.25, "median_bond_angstrom": 1.898}}, "largest_force_left_ev_angstrom": 0.035, "structure_from_learned_potential": {"lattice_angstrom": [[11.134, 0.0, 0.0], [0.0, 11.134, 0.0], [0.0, 0.0, 11.134]], "sites_fractional": [["Ti", 0.9984, 0.2435, 0.8348], ["Sc", 0.1634, 0.659, 0.4812], ["Ti", 0.056, 0.9056, 0.941], ["O", 0.4103, 0.1355, 0.8127], ["Sc", 0.5316, 0.9666, 0.8082], ["O", 0.6108, 0.2781, 0.9241], ["Sc", 0.7894, 0.1137, 0.5014], ["Ti", 0.3978, 0.7979, 0.2935], ["O", 0.1179, 0.1722, 0.734], ["O", 0.9268, 0.8137, 0.9251], ["O", 0.8374, 0.554, 0.968], ["Ti", 0.3645, 0.1077, 0.9758], ["O", 0.9664, 0.3505, 0.7096], ["O", 0.909, 0.1081, 0.8569], ["O", 0.9409, 0.0196, 0.5745], ["O", 0.7471, 0.8833, 0.2123], ["Ti", 0.9883, 0.8837, 0.6519], ["O", 0.7561, 0.1176, 0.0687], ["Sc", 0.3026, 0.1279, 0.2991], ["Ti", 0.7117, 0.4433, 0.8955], ["Sc", 0.6195, 0.9788, 0.3203], ["Sc", 0.3469, 0.834, 0.9872], ["O", 0.738, 0.3833, 0.1239], ["O", 0.4695, 0.5672, 0.706], ["Ti", 0.5645, 0.2369, 0.728], ["O", 0.2133, 0.0351, 0.5574], ["O", 0.2691, 0.5106, 0.4226], ["Sc", 0.2022, 0.4265, 0.0321], ["Sc", 0.1408, 0.6803, 0.159], ["O", 0.6941, 0.5738, 0.7974], ["O", 0.2142, 0.4547, 0.7021], ["O", 0.481, 0.0878, 0.4011], ["O", 0.0824, 0.8175, 0.5392], ["O", 0.124, 0.1194, 0.3515], ["O", 0.2549, 0.5352, 0.1769], ["Ti", 0.8744, 0.5549, 0.4195], ["O", 0.2829, 0.6594, 0.6131], ["Sc", 0.2482, 0.0421, 0.7403], ["O", 0.4066, 0.9445, 0.6738], ["Sc", 0.8723, 0.5125, 0.1463], ["Ti", 0.7033, 0.2478, 0.208], ["O", 0.3611, 0.2853, 0.374], ["O", 0.0976, 0.2787, 0.9664], ["O", 0.954, 0.4583, 0.3054], ["O", 0.6406, 0.1856, 0.5822], ["Ti", 0.7597, 0.1677, 0.9157], ["Sc", 0.5385, 0.6554, 0.8617], ["O", 0.948, 0.2053, 0.1967], ["O", 0.4627, 0.4354, 0.2007], ["O", 0.2874, 0.9463, 0.3383], ["O", 0.0231, 0.0094, 0.0682], ["Sc", 0.1155, 0.9253, 0.3886], ["O", 0.2421, 0.0039, 0.9249], ["O", 0.6583, 0.0931, 0.7985], ["O", 0.0936, 0.9229, 0.7733], ["O", 0.9187, 0.2233, 0.4661], ["O", 0.3108, 0.7574, 0.1497], ["O", 0.6224, 0.6897, 0.5544], ["O", 0.7662, 0.596, 0.2774], ["O", 0.4953, 0.8992, 0.2286], ["O", 0.3562, 0.7577, 0.8236], ["Sc", 0.4225, 0.6005, 0.1091], ["O", 0.1433, 0.7739, 0.9918], ["O", 0.4955, 0.7314, 0.0131], ["Sc", 0.8746, 0.0348, 0.1833], ["Sc", 0.6349, 0.5177, 0.6301], ["Sc", 0.4446, 0.7524, 0.6407], ["O", 0.5183, 0.4644, 0.4826], ["O", 0.2792, 0.1095, 0.1265], ["O", 0.5654, 0.4964, 0.9823], ["O", 0.9448, 0.6987, 0.1579], ["O", 0.8478, 0.8043, 0.6754], ["O", 0.4446, 0.2999, 0.6329], ["Sc", 0.5233, 0.2665, 0.4614], ["Ti", 0.0743, 0.4295, 0.6226], ["Sc", 0.3625, 0.4725, 0.5881], ["Ti", 0.8549, 0.7808, 0.2688], ["O", 0.367, 0.2935, 0.0041], ["O", 0.3053, 0.5449, 0.9488], ["O", 0.8493, 0.7312, 0.4366], ["O", 0.4238, 0.8091, 0.4649], ["O", 0.6504, 0.3276, 0.3422], ["O", 0.6963, 0.9375, 0.4843], ["O", 0.0561, 0.5385, 0.0505], ["O", 0.9586, 0.9096, 0.2965], ["O", 0.583, 0.8045, 0.7611], ["Sc", 0.0732, 0.156, 0.554], ["Sc", 0.2393, 0.6202, 0.7973], ["Sc", 0.0241, 0.2909, 0.3373], ["Ti", 0.3044, 0.4182, 0.293], ["O", 0.7668, 0.4858, 0.5033], ["O", 0.5539, 0.213, 0.1529], ["O", 0.1223, 0.3266, 0.5067], ["O", 0.0162, 0.5572, 0.5262], ["O", 0.0537, 0.6179, 0.8073], ["O", 0.1528, 0.745, 0.3275], ["Sc", 0.3788, 0.9778, 0.5005], ["Sc", 0.1039, 0.1681, 0.1104], ["O", 0.4873, 0.6536, 0.2774], ["O", 0.7488, 0.1086, 0.3141], ["Sc", 0.5986, 0.5128, 0.3278], ["Ti", 0.5124, 0.3409, 0.0514], ["Ti", 0.9733, 0.6489, 0.9399], ["Ti", 0.7407, 0.7953, 0.5531], ["O", 0.6637, 0.3671, 0.7346], ["O", 0.1817, 0.322, 0.2153], ["O", 0.4674, 0.9815, 0.9817], ["O", 0.839, 0.3159, 0.9013]]}, "structure_after_r2scan": {"lattice_angstrom": [[10.6, -0.161, 0.064], [-0.161, 11.268, -0.468], [0.064, -0.468, 11.31]], "sites_fractional": [["Ti", 0.9936, 0.2581, 0.8419], ["Sc", 0.1869, 0.6733, 0.4896], ["Ti", 0.0815, 0.9158, 0.9334], ["O", 0.4152, 0.1338, 0.806], ["Sc", 0.5092, 0.9596, 0.7968], ["O", 0.6057, 0.2677, 0.9296], ["Sc", 0.784, 0.126, 0.4744], ["Ti", 0.3417, 0.7898, 0.2939], ["O", 0.1071, 0.1921, 0.7325], ["O", 0.9535, 0.8014, 0.9476], ["O", 0.8487, 0.5284, 0.9787], ["Ti", 0.3636, 0.131, 0.9829], ["O", 0.9636, 0.3775, 0.7269], ["O", 0.92, 0.1138, 0.8752], ["O", 0.9478, 0.0278, 0.5438], ["O", 0.736, 0.85, 0.1954], ["Ti", 0.9854, 0.9052, 0.6372], ["O", 0.7427, 0.0888, 0.0604], ["Sc", 0.3059, 0.114, 0.3026], ["Ti", 0.7134, 0.4344, 0.8903], ["Sc", 0.6041, 0.9486, 0.2987], ["Sc", 0.4021, 0.8419, 0.0312], ["O", 0.7232, 0.3536, 0.1356], ["O", 0.4751, 0.5664, 0.7015], ["Ti", 0.5549, 0.2239, 0.726], ["O", 0.2182, 0.067, 0.5609], ["O", 0.29, 0.5109, 0.4122], ["Sc", 0.2386, 0.4332, 0.9627], ["Sc", 0.1392, 0.6385, 0.1605], ["O", 0.7065, 0.574, 0.8055], ["O", 0.2124, 0.4669, 0.7819], ["O", 0.4713, 0.0714, 0.4027], ["O", 0.0898, 0.8324, 0.5296], ["O", 0.1186, 0.1358, 0.3682], ["O", 0.2585, 0.5016, 0.1456], ["Ti", 0.8936, 0.5621, 0.4317], ["O", 0.2642, 0.6431, 0.6452], ["Sc", 0.2388, 0.0647, 0.7407], ["O", 0.3679, 0.9313, 0.6792], ["Sc", 0.8353, 0.5026, 0.1602], ["Ti", 0.7118, 0.213, 0.2129], ["O", 0.3674, 0.2799, 0.3601], ["O", 0.0905, 0.3072, 0.9721], ["O", 0.9438, 0.459, 0.2988], ["O", 0.6348, 0.1688, 0.5852], ["Ti", 0.752, 0.1527, 0.9173], ["Sc", 0.5346, 0.6336, 0.8758], ["O", 0.9273, 0.1927, 0.1912], ["O", 0.4791, 0.445, 0.2164], ["O", 0.2591, 0.9412, 0.3507], ["O", 0.0368, 0.005, 0.0724], ["Sc", 0.0799, 0.961, 0.4039], ["O", 0.2078, 0.0838, 0.9255], ["O", 0.6585, 0.0827, 0.7947], ["O", 0.0871, 0.9384, 0.768], ["O", 0.9235, 0.245, 0.4785], ["O", 0.2994, 0.7318, 0.1341], ["O", 0.604, 0.6693, 0.5241], ["O", 0.7317, 0.5962, 0.2751], ["O", 0.4449, 0.9014, 0.2116], ["O", 0.4283, 0.7733, 0.8298], ["Sc", 0.4415, 0.5957, 0.1166], ["O", 0.2142, 0.8247, 0.9428], ["O", 0.5358, 0.726, 0.0345], ["Sc", 0.8683, 0.9976, 0.159], ["Sc", 0.6437, 0.5097, 0.6356], ["Sc", 0.4409, 0.7372, 0.637], ["O", 0.5209, 0.4404, 0.495], ["O", 0.2839, 0.1155, 0.1306], ["O", 0.5847, 0.4891, 0.9971], ["O", 0.945, 0.665, 0.171], ["O", 0.846, 0.8192, 0.6587], ["O", 0.4302, 0.2847, 0.6345], ["Sc", 0.5211, 0.2539, 0.4635], ["Ti", 0.0764, 0.4764, 0.674], ["Sc", 0.3503, 0.4482, 0.5966], ["Ti", 0.8456, 0.7625, 0.2702], ["O", 0.3735, 0.3062, 0.0103], ["O", 0.3628, 0.5712, 0.9392], ["O", 0.8518, 0.7263, 0.4312], ["O", 0.3655, 0.7856, 0.473], ["O", 0.6853, 0.2649, 0.3677], ["O", 0.6834, 0.9189, 0.4547], ["O", 0.1117, 0.5918, 0.9797], ["O", 0.9557, 0.8968, 0.2827], ["O", 0.599, 0.8486, 0.6736], ["Sc", 0.0891, 0.2015, 0.5559], ["Sc", 0.2436, 0.6572, 0.8317], ["Sc", 0.0047, 0.2883, 0.3255], ["Ti", 0.3049, 0.407, 0.2834], ["O", 0.7775, 0.4925, 0.509], ["O", 0.5455, 0.2026, 0.1611], ["O", 0.1685, 0.3701, 0.5668], ["O", 0.0321, 0.5646, 0.5288], ["O", 0.0344, 0.6266, 0.7728], ["O", 0.1767, 0.7135, 0.3211], ["Sc", 0.3625, 0.9673, 0.5085], ["Sc", 0.1047, 0.1775, 0.0911], ["O", 0.4705, 0.6774, 0.2863], ["O", 0.7511, 0.0678, 0.2944], ["Sc", 0.5708, 0.5579, 0.3673], ["Ti", 0.5411, 0.3364, 0.0763], ["Ti", 0.9626, 0.6394, 0.918], ["Ti", 0.7104, 0.8051, 0.5544], ["O", 0.6484, 0.3658, 0.7382], ["O", 0.1643, 0.3114, 0.2293], ["O", 0.4627, 0.9989, 0.9733], ["O", 0.8287, 0.308, 0.8979]]}, "run_times": ["r²SCAN and HSE06 on the channel's crystal in our DFT code (8 atoms): 40 s on 16 vCPUs (AMD EPYC).", "melt, quench and vibrations of the glass with PET-MAD, 6 runs (108 atoms): 1,281 to 2,616 s each on 4 vCPUs (AMD EPYC, Intel Xeon).", "r²SCAN relaxation of the glass in our DFT code, 6 runs (108 atoms): 129 to 663 s each on 16 vCPUs (AMD EPYC, Intel Xeon).", "levels of the glass in our DFT code, once with HSE06 and twice with dielectric-dependent PBE0, 6 runs (108 atoms): 391 to 522 s each on 16 vCPUs (AMD EPYC, Intel Xeon).", "melt and quench of the insulator on the channel with PET-MAD, 10 runs (231 atoms): 591 to 1,131 s each on 16 vCPUs (AMD EPYC, Intel Xeon).", "r²SCAN relaxation of the stack in our DFT code, 10 runs (231 atoms): 208 to 783 s each on 16 vCPUs (AMD EPYC, Intel Xeon)."]}